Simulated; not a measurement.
{"fragment": "Zr(CH3)", "formula": "ZrCH3", "face": "D0₂₃-ZrAl₃(110)", "about": "Part of a network of reactions for the thermal atomic layer deposition of ZrAl3 on itself. The slab was cut from the crystal at rev-vdW-DF2's lattice (a = 4.007, c = 17.296 Å), and is 8.6 Å thick, with its lowest 57% of atoms held and Al outermost. In rev-vdW-DF2 it had the lowest surface energy of 26 endings of 5 low-index faces that aren't polar, each in its smallest cell, at chemical potentials midway between those of the film's equilibria with its two neighbouring solids. In rev-vdW-DF2's tests of this slab with Cl, CO and an adatom, a finer k-mesh than the energies' moved an energy of adsorption by up to 0.03 eV (1.9%), a wider cell (where the site was the same) by 0.01 eV (0.7%), and more held layers by 0.05 eV (3.6%), where the percentages are of those energies' mean size. The film is taken to be this form of the crystal, though it may grow in another, or be amorphous.", "method": "Plane-wave PAW DFT. rev-vdW-DF2 made the structures and vibrations, from starts that learned potentials proposed, and r²SCAN+rVV10, optB88-vdW and RPBE are single points on those structures. optB88-vdW is close kin to rev-vdW-DF2, so their agreement shows little, and RPBE has no dispersion, so it binds large fragments too weakly. A star marks what is adsorbed. Each fragment is alone in its cell on a clean face, where a film that grows is crowded and rough. Energies are electronic, with no zero-point energy unless they say so. The slab is Al66Zr18, with its lowest 48 atoms held, in a cell of 1.47 nm² by 25 Å, with a dipole correction. Its k-mesh is 2×2 shifted for structures and 3×3 shifted for energies, which are extrapolated from a Gaussian smearing of 0.2 eV. Each energy had a search for lower electronic states. rev-vdW-DF2's also tested for a magnet, and the other methods have spin only where it found one. Free molecules and solids were relaxed in rev-vdW-DF2 too, in cells and meshes of their own, and each method has one cutoff for them and the slab. Atoms count as bonded within 1.22 times the sum of their covalent radii plus 0.1 Å, and hollows of different stacking aren't told apart. Wavenumbers are with the slab held still, so by the reduced mass the stretch of a bond to one of its atoms is too low, by up to about half where that atom is much the lighter.", "search": "The learned potential PET-MAD relaxed 40 starts, which were made by docking it at random sites. It then tried 16 changes to the lowest. Another learned potential relaxed 96 more starts. DFT relaxed 3 of the proposed structures.", "known_errors": ["Against 9 binding energies of H, O and small molecules on Ru, Rh and Ir, derived from measurements, the mean absolute error was 0.33 eV (29% of the mean size) in rev-vdW-DF2, 0.49 (43%) in r²SCAN+rVV10, 0.33 (29%) in optB88-vdW and 0.29 (25%) in RPBE. In rev-vdW-DF2, all of them were too strong. RPBE's error is mostly that of NH₃ and two alkanes, which it binds too weakly or not at all. In rev-vdW-DF2, 7 differences between them of over 0.2 eV (0.61 on average) were 25% off, and 100% had the right sign. So rev-vdW-DF2 missed our pass mark (0.2 eV and 25%, with differences under 50% off and 85% right in sign). Trends between faces are barely tested. No measured case had a halogen, a precursor or a large ligand, or was on Mo or a compound.", "In all 26 whole reactions that were checked against tabulated enthalpies (of metal halides, carbonyls and RuO₄), all four methods put the way from the gaseous precursor to the film too far uphill, by a mean 1.6 to 1.9 eV a molecule (47% to 57% of the mean size). Their spread doesn't show this error, and how it's shared among the steps is unknown.", "A random 75 early fragments were searched again, about three times as hard and from another seed. In rev-vdW-DF2 that found a state over 0.1 eV lower (3% of a mean formation energy) in 6 of them, by at most 0.8 eV. The larger ones among them had had about 50 to 65 starts on PET-MAD, where later ones have 112."], "formation_energy_eV": {"reaction": "Zr(solid) + CH4(g) → Zr(CH3)* + 0.5 H2(g)", "rev-vdW-DF2": 0.47, "r²SCAN+rVV10": 0.33, "optB88-vdW": 0.43, "RPBE": 0.44, "range": "0.14 eV, 34% of their mean size (0.14 eV without RPBE)", "signs": "agree"}, "in_rev-vdW-DF2": {"bonded": "Zr to 5 Al", "bonds_to_the_slab_Å": {"Zr1–Al(s)": [2.78, 2.87, 2.87, 2.92, 2.92]}, "own_bonds_Å": {"Zr1–C2": 2.23, "C2–H3": 1.1, "C2–H4": 1.11, "C2–H5": 1.11}, "bader_charge_e": 0.64, "bader_charges_e": {"Zr1": 1.18, "C2": -0.53, "H3": 0.0, "H4": -0.01, "H5": -0.01}, "work_function_eV": {"clean": 4.21, "with_it": 4.37}, "largest_move_of_a_slab_atom_Å": 0.39, "wavenumbers_cm-1": "16 51 65 120 146 151 293 294 465 1073 1352 1355 2887 2958 2981", "poses_and_their_eV_above_it_on_the_structures_mesh": [["Zr to 5 Al", 0.0], ["Zr to 5 Al and 2 Zr; C to 1 Al", 0.02], ["Zr to 5 Al and 1 Zr; C to 1 Al", 0.04]], "structure_Å": "Zr1 0.00 0.00 1.27; C2 0.24 -0.23 3.48; H3 0.98 -1.00 3.76; H4 -0.74 -0.51 3.93; H5 0.55 0.73 3.92; Al(s) -0.05 0.04 -1.51; Al(s) -2.57 0.53 0.11; Al(s) -0.58 2.56 0.11; Al(s) 0.50 -2.47 -0.19; Al(s) 2.48 -0.46 -0.19"}, "run_times": ["a search for a fragment's poses with the learned potential PET-MAD (89 atoms): 196 s on 16 vCPUs (AMD EPYC).", "relaxations with a learned potential, and not DFT (89 atoms): 18 s on one shared H100.", "rev-vdW-DF2 relaxation of a slab, 4 runs (84 to 89 atoms): 34 to 315 s each on 16 vCPUs (AMD EPYC, Intel Xeon).", "rev-vdW-DF2 single point on a slab, with a search for lower electronic states, 4 runs (84 to 89 atoms): 63 to 743 s each on 16 vCPUs (AMD EPYC, Intel Xeon).", "r²SCAN+rVV10 single point on a slab, with a search for lower electronic states, 2 runs (84 to 89 atoms): 99 to 128 s each on 16 vCPUs (AMD EPYC).", "optB88-vdW single point on a slab, with a search for lower electronic states, 2 runs (84 to 89 atoms): 42 to 56 s each on 16 vCPUs (AMD EPYC).", "RPBE single point on a slab, with a search for lower electronic states, 2 runs (84 to 89 atoms): 31 to 33 s each on 16 vCPUs (AMD EPYC).", "rev-vdW-DF2 force constants of an adsorbate by finite differences in the DFT code (89 atoms): 473 s on 16 vCPUs (Intel Xeon)."]}